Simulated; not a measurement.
{"formula": "Rb2KCrBr6", "space_group": "P2_1/c", "property": "electric field gradients and quadrupole couplings", "method": {"name": "r²SCAN+U+rVV10 (U = 1 eV on Cr)", "program": "dft", "known_error": "In our tests on 74 crystals, none a known magnet or with a U, 83 quadrupole couplings lay typically 10% from the measured ones, but small ones can be far off, and in four salts with nearly degenerate d orbitals Fe's Mössbauer splittings were mostly 1.6 to 3 times too large."}, "notes": ["The gradients are for atoms at rest. Vzz is the tensor's principal value of largest size. A coupling is the size of eQVzz/h, for the isotope's tabulated quadrupole moment Q (Stone, IAEA, INDC(NDS)-0833, 2021). A site's number counts its element's sites in the structure's order.", "The gradients are those of the magnetic state, whose order, uneven filling of the orbitals or slight distortion can give a site a gradient or an asymmetry that the structure's symmetry forbids. Where it makes a site's atoms differ, the largest is given. An NQR line leaves out the hyperfine field of that order, which would split it.", "The remaining notes are on the crystal's structure and ground state.", "In our tests on five chlorides and bromides, the gap in r²SCAN with a U was up to 1.5 eV too narrow.", "r²SCAN+U+rVV10 can choose the wrong magnetic order, or give one to a crystal that really has none."], "caution": "The crystal's structure or ground state is in some doubt; see the notes after the results.", "values": {"sites": {"Rb": {"Vzz_1e21_V_per_m2": -1.83, "asymmetry": 0.28, "isotope": "87Rb", "quadrupole_coupling_size_MHz": 5.92, "highest_NQR_line_MHz": 3.0}, "K": {"Vzz_1e21_V_per_m2": -0.29, "asymmetry": 0.79, "isotope": "39K", "quadrupole_coupling_size_MHz": 0.425, "highest_NQR_line_MHz": 0.234}, "Cr": {"Vzz_1e21_V_per_m2": 0.3, "asymmetry": 0.49, "isotope": "53Cr", "quadrupole_coupling_size_MHz": 1.07, "highest_NQR_line_MHz": 0.557}, "Br1": {"Vzz_1e21_V_per_m2": 25.8, "asymmetry": 0.08, "Vzz_axis": "towards a neighbouring Cr", "isotope": "79Br", "quadrupole_coupling_size_MHz": 193, "highest_NQR_line_MHz": 96.4}, "Br2": {"Vzz_1e21_V_per_m2": 25.6, "asymmetry": 0.07, "Vzz_axis": "towards a neighbouring Cr", "isotope": "79Br", "quadrupole_coupling_size_MHz": 191, "highest_NQR_line_MHz": 95.7}, "Br3": {"Vzz_1e21_V_per_m2": 26.0, "asymmetry": 0.12, "Vzz_axis": "towards a neighbouring Cr", "isotope": "79Br", "quadrupole_coupling_size_MHz": 194, "highest_NQR_line_MHz": 97.4}}}, "structure": {"cell": {"a": 7.571, "b": 7.95, "c": 13.378, "beta": 124.51}, "sites": [["Rb", "4e", 0.2764, 0.07, 0.753], ["K", "2a", 0, 0, 0], ["Cr", "2d", 0.5, 0, 0.5], ["Br", "4e", 0.201, 0.01, 0.2776], ["Br", "4e", 0.2615, 0.6695, 0.0384], ["Br", "4e", 0.3696, 0.2293, 0.0371]], "relaxed_in": "r²SCAN+U+rVV10 (U = 1 eV on Cr)", "starting_structure": "a calculated one from the Alexandria database"}, "ground_state": {"method": "r²SCAN+U+rVV10", "program": "dft", "energy_above_hull_meV_per_atom": 25, "magnetic_order": "ferromagnetic", "kind_of_order_is_decided_in_this_method": false}, "notes_on_the_results": {"notes": ["By Löwdin's projections, Br1's p orbital along the axis of Vzz holds 1.71 electrons, and the two across it 1.94 each on average; Br2's p orbital along the axis of Vzz holds 1.71 electrons, and the two across it 1.94 each on average; Br3's p orbital along the axis of Vzz holds 1.71 electrons, and the two across it 1.94 each on average. These counts move charge from anions to cations, so they compare only between sites with like neighbours, and to about 0.03 electron. In our tests such counts followed large changes of a gradient, but not always those of about 10%.", "The remaining notes are on the crystal's structure and ground state.", "The magnetic order is undecided, since the lowest states are too close to rank with confidence. The spins lie 7.6 Å or more apart and hardly couple, so they would be paramagnetic at all but the lowest temperatures.", "The gap depends on the order: in r²SCAN+U+rVV10 and on the same k-points, another state, with opposed spins and no net moment, has a gap that is 0.07 eV wider."]}, "run_times": {"this_property": ["r²SCAN+U+rVV10 single point with electric field gradients (20 atoms, 72 k-points, spin-polarised): 61 s on 16 vCPUs (Intel Xeon).", "r²SCAN+U+rVV10 single point (20 atoms, 72 k-points, spin-polarised): 70 s on 16 vCPUs (Intel Xeon).", "Together these used 35 vCPU-minutes."]}}